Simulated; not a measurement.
{"material": "amorphous SiO₂/largely crystalline HfO₂ with an oxide layer of 50% Ge and 50% Mo", "family": "dipole layers between amorphous silica and largely crystalline hafnia", "design": {"dopant": "Mo", "codopant": "Ge", "share": 50}, "added_cations_1e14_per_cm2": {"Ge": 3.63, "Mo": 3.63}, "method": "Learned potentials made this structure. NEP89 quenched the two films, and PET-MAD relaxed them, and then, with every mass set to 25 u, melted the middle of the stack at 5000 K, held it at 3200 K for 4.5 ps, cooled it to 1400 K in 9 ps and then to 100 K, and relaxed it. r²SCAN at 500 eV (PAW, Γ point, dipole correction) then relaxed it for up to 12 steps, towards 0.12 eV/Å. Atoms tagged 0 stayed where the potentials put them, and those tagged 2 moved as one body. The undoped stacks' and crystalline oxides' values were calculated beforehand in the DFT code, with the same PAW files. A threshold shift is the vacuum step of a blank, which is the same stack with a layer of HfO₂, less this stack's.", "check_against_measurements": "This method missed its check: for six elements, differences between mean shifts were 0.32 V off, where 0.25 was allowed and predicting no change gives 0.44. That supports a large change's direction, and not its size. The other quantities are unchecked. No measured shift was compared for Ge. No measured shift was compared for Mo.", "limits": "There is no silicon channel, gate metal or fixed charge, and the layer was put at the interface by hand. The potentials have no explicit long-range electrostatics. PET-MAD's energies favour large dipoles more than r²SCAN's do, so it probably exaggerates differences between layers. The slab's free faces can set its gap. The melt's height is fixed by an assumed volume for each oxide, which the added thickness mostly repeats.", "note": "This is one small glass. Its step scatters from glass to glass by 0.6 to 1.2 V, depending on the layer, so only the mean of many is a prediction. A state's shares are as the DFT code divides it among the atoms, and another division would give other shares.", "zero_of_the_shifts": "The blank only adds HfO₂ to HfO₂, which should shift nothing, yet its vacuum step lies 0.26 ± 0.05 V from that of the stack with no layer, for an unknown cause. So the zero of these shifts is unsure by about that much, and those from the blank were mostly more negative than the measured ones.", "threshold_shift_of_all_cells_V": {"mean": -0.362, "standard_error": 0.067, "cells": 127, "mean_from_the_stack_with_no_layer": -0.097}, "r2SCAN": {"vacuum_step_hafnia_less_silica_eV": -0.848, "slab_gap_eV": 2.988, "highest_filled_state_shares": {"Si": 0.0, "O": 0.95, "Hf": 0.05, "Mo": 0.0, "Ge": 0.0}, "lowest_empty_state_shares": {"Si": 0.0, "O": 0.41, "Hf": 0.02, "Mo": 0.55, "Ge": 0.01}, "threshold_shift_V": -0.93, "largest_force_left_eV_per_angstrom": 0.093, "dopants": {"Ge": {"effective_coordination_number": 4.19, "oxygen_bond_angstrom": 1.768, "share_of_its_oxygens_on_Si": 0.38, "share_of_its_oxygens_on_Hf": 0.44}, "Mo": {"effective_coordination_number": 3.73, "oxygen_bond_angstrom": 1.766, "share_of_its_oxygens_on_Si": 0.13, "share_of_its_oxygens_on_Hf": 0.33}}, "Si_O_Si_bridges": 44, "oxygens_on_one_Si": 8, "O_O_bonds": 0}, "structure_from_the_learned_potentials": {"cell_angstrom": [10.5, 10.5, 30.0], "elements": "Si O O Si O O O O O O O O O O Si O O O O Si O Si O Si O O O Si O O Si O Si Si O O O O O Si O O Si Si Si Si Si O O O O O O Si Si O O O Si Si Si Si O O O O O O Si Si O O O O O Hf O O Hf Hf O O O Hf Hf O Hf O Hf O O Hf O O O O O O O O O O Hf Hf O Hf O Hf Hf Hf O O Hf O O O O O O O O Hf O O O O O O Hf O O Hf O Hf Hf O Hf O Hf Hf Hf O O O O Mo Ge O O O Ge O Mo O O O O Mo O O O Mo O O Ge O O Ge O O O O", "tags": "0110000011001011011111110101001001100110111010111110011011000011000001101222211212122212221112222212212111211111211122111211212112221111222121221111111111111111111111111111", "positions_angstrom": [[5.218, 5.362, 8.006], [9.723, 8.042, 11.871], [8.144, 3.794, 9.314], [4.324, 3.213, 6.117], [1.137, 1.319, 5.932], [6.629, 0.207, 6.135], [0.399, 10.289, 8.087], [4.559, 6.758, 7.446], [3.314, 2.633, 10.118], [0.959, 3.674, 12.058], [2.836, 3.386, 5.475], [2.194, 7.564, 6.662], [0.943, 8.382, 9.978], [7.838, 1.337, 8.252], [2.131, 2.073, 9.138], [8.609, 6.39, 9.907], [4.456, 1.588, 6.245], [8.926, 9.012, 9.645], [3.904, 7.136, 11.156], [8.189, 1.122, 12.388], [5.183, 5.414, 9.62], [3.878, 10.285, 9.122], [2.687, 0.692, 8.564], [4.784, 3.647, 13.195], [0.028, 6.51, 5.514], [7.35, 10.242, 12.496], [10.154, 7.907, 7.668], [8.562, 7.816, 10.712], [5.563, 3.87, 5.24], [4.366, 4.037, 7.539], [1.163, 4.908, 11.01], [4.326, 9.26, 6.294], [7.028, 4.199, 5.942], [9.164, 5.054, 9.13], [7.096, 7.947, 11.393], [3.38, 8.829, 8.658], [7.637, 2.713, 6.151], [4.305, 0.305, 10.605], [6.098, 3.93, 14.127], [1.472, 2.885, 6.211], [2.622, 5.038, 10.309], [4.552, 4.851, 12.154], [3.593, 8.061, 12.433], [0.607, 7.782, 6.344], [0.82, 7.875, 11.53], [0.201, 0.11, 6.465], [6.495, 8.877, 12.595], [4.934, 2.305, 12.248], [9.822, 1.061, 12.494], [3.55, 3.456, 14.248], [8.999, 7.985, 15.588], [1.792, 2.91, 7.803], [9.182, 0.542, 6.154], [4.071, 5.575, 10.794], [7.481, 2.318, 9.512], [9.522, 5.233, 7.564], [5.876, 2.419, 9.755], [0.866, 1.731, 10.132], [10.381, 8.952, 8.9], [7.81, 1.194, 6.65], [5.103, 0.162, 6.687], [3.623, 8.076, 7.233], [0.076, 4.718, 9.844], [4.877, 9.063, 12.517], [5.194, 0.178, 8.294], [0.514, 9.245, 5.63], [6.644, 5.122, 7.237], [0.252, 3.848, 5.738], [9.777, 5.136, 5.976], [4.656, 1.918, 10.703], [1.027, 6.298, 11.81], [8.309, 4.967, 5.255], [0.046, 1.979, 20.778], [5.44, 8.526, 22.935], [5.441, 5.807, 22.75], [1.944, 7.062, 24.332], [1.942, 5.808, 22.75], [10.228, 0.629, 15.739], [8.964, 6.305, 20.633], [5.438, 1.806, 24.324], [6.963, 7.121, 20.498], [3.688, 0.513, 24.688], [3.644, 9.944, 21.19], [7.189, 9.644, 23.221], [0.19, 4.399, 23.238], [1.938, 3.281, 22.942], [8.76, 0.965, 17.281], [7.187, 2.954, 24.758], [8.937, 1.806, 24.326], [8.94, 3.285, 22.945], [8.858, 4.868, 19.286], [3.751, 3.389, 19.214], [7.281, 1.94, 20.843], [7.189, 8.208, 24.754], [1.934, 0.558, 22.737], [8.944, 5.812, 22.756], [8.937, 0.559, 22.737], [1.942, 8.528, 22.934], [6.728, 8.166, 14.047], [0.188, 2.953, 24.76], [5.438, 0.555, 22.736], [3.737, 3.493, 17.186], [3.69, 4.396, 23.231], [1.898, 0.971, 20.618], [4.747, 8.562, 16.056], [5.42, 5.87, 20.708], [3.692, 8.21, 24.753], [2.044, 6.13, 20.609], [7.197, 3.46, 19.481], [0.195, 3.582, 19.391], [0.21, 7.094, 17.743], [3.657, 4.65, 21.033], [5.441, 7.06, 24.333], [0.225, 4.176, 17.35], [7.798, 2.587, 16.406], [1.897, 2.43, 19.146], [7.187, 0.512, 24.693], [3.693, 5.765, 24.705], [1.714, 1.16, 13.087], [7.553, 0.136, 18.718], [2.237, 7.705, 19.17], [3.691, 9.645, 23.217], [7.122, 4.618, 21.157], [7.774, 1.973, 13.668], [7.191, 5.765, 24.711], [5.52, 4.729, 19.09], [8.941, 8.531, 22.943], [0.161, 9.907, 21.034], [8.963, 0.716, 20.45], [5.44, 3.28, 22.939], [0.198, 5.766, 24.714], [1.937, 1.806, 24.325], [0.287, 4.719, 21.075], [5.513, 0.788, 20.535], [7.05, 8.734, 19.238], [8.943, 8.094, 19.438], [0.192, 9.646, 23.219], [0.185, 0.511, 24.694], [8.943, 7.063, 24.339], [0.404, 8.746, 19.266], [7.19, 4.399, 23.236], [1.963, 4.97, 19.003], [3.688, 2.954, 24.754], [0.195, 8.209, 24.752], [2.062, 8.652, 12.271], [7.422, 8.51, 15.757], [6.808, 2.542, 14.996], [10.043, 10.493, 18.569], [3.565, 7.216, 13.832], [8.015, 1.733, 10.912], [3.49, 8.849, 19.783], [8.928, 2.352, 18.84], [3.291, 7.792, 15.586], [5.069, 9.483, 19.205], [5.531, 2.221, 19.047], [0.665, 5.924, 15.318], [2.058, 8.963, 15.606], [1.041, 1.434, 14.837], [5.34, 1.657, 15.458], [0.537, 3.018, 14.782], [3.96, 7.272, 20.697], [1.02, 5.744, 16.958], [7.179, 9.861, 21.063], [2.557, 1.37, 15.824], [3.883, 2.59, 15.764], [2.177, 10.072, 19.193], [2.89, 6.392, 16.704], [0.702, 1.952, 11.851], [6.926, 7.842, 17.356], [3.76, 1.9, 20.735], [7.576, 10.256, 16.004], [0.312, 7.207, 20.74]]}, "structure_after_r2SCAN": {"cell_angstrom": [10.5, 10.5, 30.0], "elements": "Si O O Si O O O O O O O O O O Si O O O O Si O Si O Si O O O Si O O Si O Si Si O O O O O Si O O Si Si Si Si Si O O O O O O Si Si O O O Si Si Si Si O O O O O O Si Si O O O O O Hf O O Hf Hf O O O Hf Hf O Hf O Hf O O Hf O O O O O O O O O O Hf Hf O Hf O Hf Hf Hf O O Hf O O O O O O O O Hf O O O O O O Hf O O Hf O Hf Hf O Hf O Hf Hf Hf O O O O Mo Ge O O O Ge O Mo O O O O Mo O O O Mo O O Ge O O Ge O O O O", "tags": "0110000011001011011111110101001001100110111010111110011011000011000001101222211212122212221112222212212111211111211122111211212112221111222121221111111111111111111111111111", "positions_angstrom": [[5.218, 5.362, 8.006], [9.772, 8.064, 11.879], [8.16, 3.826, 9.283], [4.324, 3.213, 6.117], [1.137, 1.319, 5.932], [6.629, 0.207, 6.135], [0.399, 10.289, 8.087], [4.559, 6.758, 7.446], [3.367, 2.656, 10.086], [0.996, 3.683, 12.055], [2.836, 3.386, 5.475], [2.194, 7.564, 6.662], [0.957, 8.39, 9.971], [7.838, 1.337, 8.252], [2.174, 2.084, 9.127], [8.668, 6.401, 9.919], [4.456, 1.588, 6.245], [8.939, 9.025, 9.652], [3.96, 7.173, 11.138], [8.326, 1.135, 12.317], [5.216, 5.43, 9.609], [3.881, 10.285, 9.121], [2.705, 0.698, 8.544], [4.95, 3.693, 13.128], [0.028, 6.51, 5.514], [7.403, 10.316, 12.406], [10.154, 7.907, 7.668], [8.611, 7.824, 10.724], [5.563, 3.87, 5.24], [4.366, 4.037, 7.539], [1.198, 4.922, 11.013], [4.326, 9.26, 6.294], [7.028, 4.199, 5.942], [9.203, 5.064, 9.136], [7.145, 7.963, 11.391], [3.38, 8.829, 8.658], [7.637, 2.713, 6.151], [4.307, 0.324, 10.598], [6.328, 4.004, 13.946], [1.472, 2.885, 6.211], [2.662, 5.059, 10.319], [4.639, 4.897, 12.119], [3.679, 8.111, 12.413], [0.607, 7.782, 6.344], [0.868, 7.894, 11.53], [0.201, 0.11, 6.465], [6.579, 8.94, 12.567], [5.019, 2.334, 12.207], [9.945, 0.944, 12.358], [3.779, 3.519, 14.241], [9.22, 8.156, 15.499], [1.792, 2.91, 7.803], [9.182, 0.542, 6.154], [4.112, 5.61, 10.783], [7.521, 2.347, 9.495], [9.522, 5.233, 7.564], [5.916, 2.422, 9.727], [0.935, 1.749, 10.135], [10.381, 8.952, 8.9], [7.81, 1.194, 6.65], [5.103, 0.162, 6.687], [3.623, 8.076, 7.233], [0.118, 4.716, 9.839], [4.964, 9.121, 12.476], [5.194, 0.178, 8.294], [0.514, 9.245, 5.63], [6.644, 5.122, 7.237], [0.252, 3.848, 5.738], [9.777, 5.136, 5.976], [4.698, 1.929, 10.676], [1.058, 6.314, 11.802], [8.309, 4.967, 5.255], [0.405, 2.411, 20.656], [5.82, 8.972, 22.809], [5.821, 6.253, 22.625], [2.323, 7.507, 24.206], [2.322, 6.254, 22.625], [10.565, 0.794, 15.72], [9.332, 6.719, 20.512], [5.818, 2.252, 24.198], [7.337, 7.551, 20.409], [4.068, 0.959, 24.563], [4.012, 10.373, 21.061], [7.569, 10.09, 23.095], [0.57, 4.845, 23.112], [2.317, 3.727, 22.816], [9.073, 1.311, 17.178], [7.567, 3.399, 24.632], [9.317, 2.252, 24.201], [9.32, 3.73, 22.82], [9.229, 5.29, 19.157], [4.152, 3.793, 19.125], [7.657, 2.371, 20.713], [7.569, 8.654, 24.628], [2.313, 1.003, 22.611], [9.324, 6.258, 22.631], [9.317, 1.005, 22.612], [2.322, 8.974, 22.808], [6.922, 8.297, 14.02], [0.568, 3.398, 24.634], [5.818, 1.001, 22.611], [4.067, 3.836, 17.09], [4.07, 4.842, 23.105], [2.27, 1.395, 20.498], [5.076, 8.911, 15.859], [5.798, 6.293, 20.586], [4.072, 8.655, 24.627], [2.41, 6.57, 20.499], [7.576, 3.88, 19.354], [0.55, 3.994, 19.274], [0.609, 7.489, 17.636], [4.029, 5.087, 20.902], [5.821, 7.506, 24.207], [0.6, 4.591, 17.236], [8.128, 2.895, 16.244], [2.273, 2.878, 19.069], [7.567, 0.957, 24.568], [4.073, 6.21, 24.58], [1.858, 1.247, 13.09], [7.878, 0.545, 18.604], [2.591, 8.151, 19.1], [4.071, 10.09, 23.091], [7.506, 5.052, 21.024], [8.025, 2.007, 13.615], [7.571, 6.211, 24.585], [5.899, 5.14, 18.967], [9.321, 8.976, 22.817], [0.548, 10.338, 20.912], [9.34, 1.144, 20.337], [5.82, 3.726, 22.813], [0.578, 6.211, 24.588], [2.317, 2.252, 24.199], [0.657, 5.156, 20.945], [5.903, 1.204, 20.407], [7.418, 9.134, 19.136], [9.31, 8.5, 19.291], [0.572, 10.092, 23.093], [0.565, 0.957, 24.568], [9.323, 7.509, 24.213], [0.763, 9.169, 19.156], [7.57, 4.844, 23.11], [2.314, 5.414, 18.877], [4.068, 3.4, 24.628], [0.575, 8.655, 24.627], [2.132, 8.665, 12.249], [7.674, 8.768, 15.68], [7.082, 2.701, 14.891], [10.382, 10.913, 18.488], [3.74, 7.324, 13.836], [8.112, 1.816, 10.884], [3.866, 9.291, 19.65], [9.289, 2.764, 18.688], [3.605, 8.084, 15.545], [5.446, 9.912, 19.082], [5.91, 2.627, 18.917], [1.363, 6.321, 15.255], [2.374, 9.264, 15.523], [1.422, 1.572, 14.89], [5.655, 1.841, 15.496], [0.931, 3.162, 14.851], [4.358, 7.704, 20.549], [1.477, 6.13, 16.938], [7.564, 10.289, 20.938], [2.92, 1.514, 15.92], [4.195, 2.766, 15.788], [2.553, 10.521, 19.058], [3.366, 6.824, 16.842], [0.784, 1.953, 11.854], [7.195, 8.167, 17.308], [4.149, 2.318, 20.616], [7.934, 10.506, 15.904], [0.67, 7.638, 20.627]]}, "run_times": ["melt and quench of 2 cells with the learned potential PET-MAD, 64 runs (172 atoms): 2,213 to 8,244 s each on 4 vCPUs (AMD EPYC, Intel Xeon).", "r²SCAN relaxation, 128 runs (172 atoms): 115 to 1,035 s each on 16 vCPUs (AMD EPYC, Intel Xeon).", "HSE06 single point, 4 runs (172 atoms): 483 to 725 s each on 16 vCPUs (AMD EPYC, Intel Xeon)."]}